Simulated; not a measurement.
{"reaction": "HfCp2Cl2 + HF → HfCpFCl2 + CpH", "what": "Exchange of Cp in dichlorobis(cyclopentadienyl)hafnium with HF, in the gas", "ligands": {"Cp": "cyclopentadienyl"}, "about": "Each species is calculated as one uncharged molecule in vacuum, in its lowest form found, whatever its form in a real solid, liquid or vapour. Molecules are chosen to fill series, and some have never been made.", "series": ["Exchange of Cp in MCp2Cl2 with HF, in the gas", "Exchange of Cp in HfCp2Cl2 with a co-reactant, in the gas"], "method": {"program": "The DFT code, in Gaussian basis sets, with all electrons and scalar relativity (X2C).", "structures": "Shapes, conformers and spins were searched with the learned potential OrbMol-v2. The lowest few of each spin were then relaxed in PBE0-D3(BJ), which also gave the harmonic vibrations. That used x2c-TZVPPall on C and H, and the energies' basis on other atoms.", "energies": "Single points on those structures, each with a search for lower electronic states, in x2c-TZVPPall (quadruple zeta from K on) with added diffuse functions, and with no counterpoise correction. Open shells are unrestricted, and so is a singlet where that lowers it. Each species has the spin that is lowest in ωB97M-V, which is the main method. ωB97M(2) is a double hybrid.", "CCSD(T)": "On restricted Hartree–Fock orbitals, in x2c-TZVPPall, plus MP2's change on going to x2c-QZVPPall with added diffuse functions. Hf to Hg instead have cc-pwCVTZ-PP and cc-pwCVQZ-PP, with core potentials. The valence is correlated, with any shells just under it, and the rest is frozen. It isn't extrapolated to a complete basis.", "thermal_terms": "An ideal gas at 1 bar, of rigid rotors with PBE0-D3(BJ)'s unscaled harmonic vibrations. The entropy of modes under about 100 cm⁻¹ is damped by Grimme's formula. Only one conformer counts, so entropies and free energies of floppy molecules are rough. All the methods share these terms, and the spin–orbit shift.", "charges_and_bond_orders": "Intrinsic charges and spin populations come from the DFT code's own form of intrinsic atomic orbitals, and bond orders are Wiberg–Mayer indices in similar orbitals.", "spin_orbit_coupling": "Its shift is that of self-consistent two-component PBE0, in a triple-zeta basis with spin–orbit core potentials on heavy atoms. A light degenerate radical has its first-order lowering instead, and a free F, Cl or Br atom has its hydride's shift plus that lowering (an atom's from the DFT code's built-in PBE atom)."}, "check_against_measurements": "This reaction counts as unchecked, as the check had too few cases like it. On 30 measured exchange enthalpies (nearly all the mean, per ligand, of replacing all of a centre's halides, methyls or hydrides with HF or water), ωB97M-V is off by a mean of 5 kJ/mol (11%), and passes the marks that were set beforehand.", "check_of_the_search": "Of 139 random reactions that were searched again, with 2.5 times the effort and other random starts, 0 of 263 species and 2 of 32 saddles came out over 4 kJ/mol lower. The largest fall in a barrier was 41 kJ/mol (13%). The reaction enthalpies moved by a mean of 0.1 kJ/mol (0.04%). That leaves out 1 whose repeat hadn't ended.", "products_less_reactants": {"enthalpy_at_298_K_kJ_per_mol": {"ωB97M-V": -29.8, "PBE0-D3(BJ)": -28.5, "r²SCAN-D4": -47.2, "ωB97M(2)": -16.1, "CCSD(T)": -32.9}, "agreement": "The 5 values agree on its sign. They span 31 kJ/mol, or 105% of ωB97M-V's.", "its_parts_kJ_per_mol": {"ωB97M-V electronic energy": -26.9, "spin–orbit shift": -0.2, "PBE0-D3(BJ) zero-point energy": 0.3, "heating to 298 K": -2.9}, "PBE0-D3(BJ)_entropy_at_298_K_J_per_mol_K": 53, "ωB97M-V_Gibbs_energy_at_1_bar_kJ_per_mol": {"298 K": -46, "500 K": -56, "700 K": -66}, "D3(BJ)_dispersion's_part_of_PBE0's_value_kJ_per_mol": 21.2}, "barrier": {"path": "One step, in the reactant's spin, in which one molecule of the co-reactant binds to the centre, and passes a hydrogen to the leaving ligand's donor atom. No other mechanism was searched, and one may be faster. Any complex of the two reactants isn't calculated here. Where a Lewis acid meets a base such as NH3 or H2O, the barrier from their complex can be higher by 100 kJ/mol or more.", "search": "It's the lowest found in 24 tries with the learned potential OrbMol-v2, refined in PBE0-D3(BJ). Only the potential's own saddle, which lies close by, was followed downhill to both sides.", "check_against_measurements": "This kind of step is unchecked, as the check had no such case. A check on 9 measured activation energies (of β-hydride elimination from alkyls of B, Al and Ga, and of the decay of SiH4, Si2H6 and GeH4) missed its marks, as only 5 gave a saddle in PBE0. With ωB97M-V added for such saddles, 9 of the same cases give one, and ωB97M-V is off by a mean of 10 kJ/mol (6.3%), and most on Si2H6, whose saddle lies under its products. Its changes between like molecules are 83% off, and too few are clear for a verdict.", "from_the_separate_reactants_to_the_saddle_without_tunnelling": {"enthalpy_at_298_K_kJ_per_mol": {"ωB97M-V": 86.4, "PBE0-D3(BJ)": 80.2, "r²SCAN-D4": 59.7, "ωB97M(2)": 96.9, "CCSD(T)": 93.0}, "agreement": "The 5 values agree on its sign. They span 37 kJ/mol, or 43% of ωB97M-V's.", "its_parts_kJ_per_mol": {"ωB97M-V electronic energy": 97.3, "spin–orbit shift": 0.1, "PBE0-D3(BJ) zero-point energy": -6.3, "heating to 298 K": -4.7}, "PBE0-D3(BJ)_entropy_at_298_K_J_per_mol_K": -147, "ωB97M-V_Gibbs_energy_at_1_bar_kJ_per_mol": {"298 K": 130, "500 K": 161, "700 K": 192}, "D3(BJ)_dispersion's_part_of_PBE0's_value_kJ_per_mol": -4.9}, "saddle_in_PBE0-D3(BJ)": {"imaginary_wavenumber_cm⁻¹": 766, "breaking": [{"bond": "F–H", "length_Å": 1.233, "order": 0.31}, {"bond": "Hf–C", "length_Å": 3.664, "order": 0.04}], "forming": [{"bond": "C–H", "length_Å": 1.323, "order": 0.4}, {"bond": "Hf–F", "length_Å": 2.068, "order": 0.49}], "moving_hydrogen's_intrinsic_charge_e": 0.37, "centre's_intrinsic_charge_e": 1.35, "atoms_Å": "Hf 0.000 0.000 0.000; C -2.499 -0.135 -0.224; C -2.043 -1.467 -0.175; C -1.272 -1.711 -1.328; C -1.288 -0.536 -2.112; C -2.041 0.432 -1.434; H -3.090 0.370 0.524; H -2.251 -2.178 0.608; H -0.758 -2.627 -1.576; H -0.769 -0.397 -3.046; H -2.204 1.447 -1.753; C 1.642 -0.924 3.143; C 0.316 -0.410 3.313; C -0.518 -1.049 2.417; C 0.259 -2.049 1.716; C 1.553 -1.999 2.199; H 2.468 -0.758 3.821; H 0.040 0.408 3.962; H -1.587 -0.909 2.366; H -0.115 -2.802 1.040; H 2.381 -2.600 1.854; Cl 1.708 -0.420 -1.608; Cl -0.427 2.323 0.315; F 1.675 0.545 1.083; H 1.814 -0.084 2.135"}}, "rates": {"method": "Transition-state theory for this one path, with no tunnelling or recrossing, for a free precursor molecule in 100 Pa of the co-reactant. It's capped where the step or its reverse would outrun the collisions of hard spheres 5 Å across. Where the two bind by over about 90 kJ/mol, most of the precursor can be held as their complex, and reacts more slowly than this. It's the forward rate alone, in the high-pressure limit, so a small molecule at a reactor's pressure can be far slower, and a surface far faster. The rates aren't checked against measurements, and an error of 10 kJ/mol changes one 8-fold at 300 °C. The methods share their entropies, whose error can be tenfold too, and isn't in the spread.", "200 °C": {"log10_of_the_rate_per_s": {"ωB97M-V": -7.3, "PBE0-D3(BJ)": -6.6, "r²SCAN-D4": -4.4, "ωB97M(2)": -8.5, "CCSD(T)": -8.1}, "spread_across_methods_in_powers_of_ten": 4.1, "in_ωB97M-V": {"set_by": "the saddle", "ΔH_kJ_per_mol": 86, "log10_of_the_prefactor_of_exp(−ΔH/RT)_per_s": 2.2}}, "300 °C": {"log10_of_the_rate_per_s": {"ωB97M-V": -5.6, "PBE0-D3(BJ)": -5.1, "r²SCAN-D4": -3.2, "ωB97M(2)": -6.6, "CCSD(T)": -6.2}, "spread_across_methods_in_powers_of_ten": 3.4, "in_ωB97M-V": {"set_by": "the saddle", "ΔH_kJ_per_mol": 86, "log10_of_the_prefactor_of_exp(−ΔH/RT)_per_s": 2.2}}, "400 °C": {"log10_of_the_rate_per_s": {"ωB97M-V": -4.4, "PBE0-D3(BJ)": -3.9, "r²SCAN-D4": -2.3, "ωB97M(2)": -5.2, "CCSD(T)": -4.9}, "spread_across_methods_in_powers_of_ten": 2.9, "in_ωB97M-V": {"set_by": "the saddle", "ΔH_kJ_per_mol": 87, "log10_of_the_prefactor_of_exp(−ΔH/RT)_per_s": 2.3}}}, "species": [{"species": "HfCp2Cl2", "name": "dichlorobis(cyclopentadienyl)hafnium", "formula": "C10H10Cl2Hf", "spin": "singlet", "starts_relaxed": {"by the learned potential": 32, "by DFT, until clearly higher": 1}, "in_PBE0-D3(BJ)": {"bonds_to_the_centre": [{"ligand": "Cp", "count": 2, "binds": "by 5 of its 5 possible donor atoms", "distances_Å": {"Hf–C": [2.48, 2.489, 2.502, 2.516, 2.519]}, "sum_of_those_bonds'_orders": 1.29, "ligand's_intrinsic_charge_e": -0.21}, {"ligand": "Cl", "count": 2, "distances_Å": {"Hf–Cl": 2.398}, "bond_order": 0.89, "relaxed_force_constant_N_per_m": 180, "ligand's_intrinsic_charge_e": -0.4}], "angles_degrees": {"Cl–Hf–Cl": [99], "Cl–Hf–Cp": [105, 106, 107], "Cp–Hf–Cp": [129]}, "centre's_charge_e": {"intrinsic": 1.22, "Bader": 2.26}, "dipole_moment_D": 4.44, "highest_filled_level_eV": -6.93, "orbital_gap_eV": 5.45, "zero_point_energy_kJ_per_mol": 452.5, "entropy_at_298_K_J_per_mol_K": 475, "strongest_harmonic_infrared_bands_[cm⁻¹,km/mol]": [[326, 41], [336, 34], [834, 283], [841, 58], [1042, 28]], "atoms_Å": "Hf 0.000 0.000 0.000; C -2.321 0.291 -0.889; C -2.117 -1.090 -0.726; C -1.111 -1.494 -1.638; C -0.727 -0.360 -2.385; C -1.455 0.743 -1.913; H -2.993 0.908 -0.315; H -2.633 -1.728 -0.026; H -0.726 -2.494 -1.762; H 0.038 -0.335 -3.143; H -1.348 1.764 -2.242; C 1.549 -0.573 1.898; C 0.324 -0.222 2.487; C -0.644 -1.168 2.089; C 0.004 -2.135 1.281; C 1.353 -1.761 1.155; H 2.470 -0.016 1.963; H 0.140 0.653 3.088; H -1.684 -1.169 2.377; H -0.457 -3.001 0.835; H 2.103 -2.269 0.570; Cl 2.063 0.312 -1.183; Cl -0.362 2.255 0.732"}}, {"species": "HF", "name": "hydrogen fluoride", "formula": "HF", "smiles": "F", "spin": "singlet"}, {"species": "HfCpFCl2", "name": "dichloro(cyclopentadienyl)fluorohafnium", "formula": "C5H5Cl2FHf", "spin": "singlet", "starts_relaxed": {"by the learned potential": 24, "by DFT, until clearly higher": 2}, "in_PBE0-D3(BJ)": {"bonds_to_the_centre": [{"ligand": "Cp", "count": 1, "binds": "by 5 of its 5 possible donor atoms", "distances_Å": {"Hf–C": [2.475, 2.475, 2.478, 2.494, 2.494]}, "sum_of_those_bonds'_orders": 1.23, "ligand's_intrinsic_charge_e": -0.25}, {"ligand": "F", "count": 1, "distances_Å": {"Hf–F": 1.894}, "bond_order": 0.86, "relaxed_force_constant_N_per_m": 407, "ligand's_intrinsic_charge_e": -0.47}, {"ligand": "Cl", "count": 2, "distances_Å": {"Hf–Cl": 2.344}, "bond_order": 0.99, "relaxed_force_constant_N_per_m": 227, "ligand's_intrinsic_charge_e": -0.36}], "angles_degrees": {"Cl–Hf–Cl": [106], "Cl–Hf–Cp": [114], "Cl–Hf–F": [105], "Cp–Hf–F": [113]}, "centre's_charge_e": {"intrinsic": 1.43, "Bader": 2.46}, "dipole_moment_D": 3.88, "highest_filled_level_eV": -7.94, "orbital_gap_eV": 6.46, "zero_point_energy_kJ_per_mol": 233.9, "entropy_at_298_K_J_per_mol_K": 429, "strongest_harmonic_infrared_bands_[cm⁻¹,km/mol]": [[364, 129], [626, 28], [644, 74], [841, 165], [1044, 30]], "atoms_Å": "Hf 0.000 0.000 0.000; C 1.415 -0.028 -2.034; C 2.131 0.690 -1.053; C 2.485 -0.214 -0.022; C 1.975 -1.480 -0.360; C 1.304 -1.365 -1.601; H 0.980 0.386 -2.931; H 2.357 1.745 -1.074; H 3.020 0.039 0.880; H 2.047 -2.376 0.237; H 0.783 -2.160 -2.113; F -1.266 0.828 -1.140; Cl -1.111 -1.872 0.869; Cl 0.256 1.493 1.788"}}, {"species": "CpH", "name": "cyclopentadiene", "formula": "C5H6", "smiles": "C1=CCC=C1", "spin": "singlet"}], "run_times": ["search over shapes, conformers and spins, with the learned potential OrbMol-v2, 4 runs (2 to 23 atoms): 10 to 113 s each on 4 vCPUs (AMD EPYC, Intel Xeon).", "PBE0-D3(BJ) relaxations and vibrations, in the DFT code (23 atoms): 223 s on 16 vCPUs (AMD EPYC).", "single points in four functionals, with PBE0's charges and bond orders, in the DFT code, 2 runs (23 to 25 atoms): 106 to 112 s each on 16 vCPUs (AMD EPYC).", "PBE0-D3(BJ) relaxations and vibrations, in the DFT code, 2 runs (2 to 11 atoms): 4 to 23 s each on 4 vCPUs (AMD EPYC).", "single points in four functionals, with PBE0's charges and bond orders, in the DFT code, 2 runs (2 to 11 atoms): 9 to 40 s each on 4 vCPUs (AMD EPYC).", "PBE0-D3(BJ) relaxations and vibrations, in the DFT code (14 atoms): 276 s on 8 vCPUs (AMD EPYC).", "single points in four functionals, with PBE0's charges and bond orders, in the DFT code (14 atoms): 112 s on 8 vCPUs (AMD EPYC).", "PBE0 single points without and with spin–orbit coupling, in the DFT code, 3 runs (14 to 25 atoms): 12 to 23 s each on 8 vCPUs (AMD EPYC).", "CCSD(T) in a triple-zeta basis, and MP2 in a quadruple-zeta one, in the DFT code, 2 runs (23 to 25 atoms): 49 to 77 s each on one H200.", "PBE0 single points without and with spin–orbit coupling, in the DFT code, 2 runs (2 to 11 atoms): 3 to 6 s each on 4 vCPUs (AMD EPYC).", "CCSD(T) in a triple-zeta basis, and MP2 in a quadruple-zeta one, in the DFT code (2 atoms): 3 s on 4 vCPUs (AMD EPYC).", "CCSD(T) in a triple-zeta basis, and MP2 in a quadruple-zeta one, in the DFT code (14 atoms): 209 s on 32 vCPUs (AMD EPYC).", "CCSD(T) in a triple-zeta basis, and MP2 in a quadruple-zeta one, in the DFT code (11 atoms): 24 s on 8 vCPUs (AMD EPYC).", "search for the saddle point, with the learned potential OrbMol-v2 (25 atoms): 618 s on 4 vCPUs (AMD EPYC).", "PBE0-D3(BJ) saddle search and vibrations, in the DFT code (25 atoms): 192 s on 16 vCPUs (AMD EPYC)."]}